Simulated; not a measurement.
{"formula": "Hf2ON2", "space_group": "P1", "property": "point defect", "of": {"defect": "interstitial H"}, "method": {"name": "DD-RSH-CAM supercell at one k-point, with the atoms held where r²SCAN left them after a search in PBEsol, and corrected for its size", "program": "VASP 6.6.1, with our DFT code for the band gap and the permittivities, and pydefect 0.10.1 for the correction", "known_error": "Hydrogen's levels were 0.13 eV from measured ones on average in eight semiconductors, though in wide gaps it came out deep where a shallow state is also seen."}, "notes": ["Charges from +1 to −1 were calculated, in a supercell of 80 atoms whose images lie 10.0 Å apart. There, at one mean-value k-point, away from Γ, VASP relaxed 13 defect structures with PBEsol, and then, with r²SCAN, the best at each charge that the defect held. A relaxation stops, often at its first step in the second functional, once it is predicted to gain under 4 meV more in the first or 8 meV in the second, and that gain is counted. One that runs out of steps may have up to 50 meV left. The size correction (after Kumagai and Oba) uses a static permittivity of 24 to 26 by axis.", "VASP then ran DD-RSH-CAM on three of the defect's structures and on the perfect cell, with the atoms held. Those are the states that were stable in r²SCAN or might become so, and the hybrid hasn't tested any other charge. The valence-band top is the perfect cell's highest level, moved by r²SCAN's step from its k-point to the true top, and the gap of 3.5 eV is DD-RSH-CAM's by our DFT code. These values leave out spin–orbit coupling, which hardly changes the ground state's gap. DD-RSH-CAM's share of exact exchange falls from 100% at short range to 15% at long range, which is the inverse of the crystal's electronic permittivity, and is half way between at 0.3 Å. Where a band edge is made of d levels whose shell isn't full, DD-RSH-CAM's gap can be far too wide: by 1 to 3 eV in the monoxides from MnO to NiO (Liu et al., 2020, J. Phys.: Condens. Matter 32, 015502). In our tests it is 0.7 eV too wide in TiO₂, whose shell is empty, and in LiCoO₂, whose cobalt has no moment, it is 6.5 eV where HSE06 gives 4.2.", "Only its likeliest places were calculated, so a lower one may have been missed. Only the nearest neighbours are listed, so longer bonds may be left out.", "The remaining notes are on the crystal's structure and ground state.", "The gap in r²SCAN is typically 20 to 30% too narrow, by our tests."], "caution": "The crystal's structure or ground state is in some doubt; see the notes after the results.", "structure": {"cell": {"a": 8.684, "b": 8.703, "c": 8.708, "alpha": 109.33, "beta": 109.51, "gamma": 109.39}, "sites": [["Hf", "1a", 0, 0, 0], ["Hf", "1a", 0.0101, 0.5, 0.5016], ["Hf", "1a", 0.036, 0.2511, 0.7815], ["Hf", "1a", 0.2265, 0.4716, 0.2614], ["Hf", "1a", 0.2621, 0.2144, 0.4668], ["Hf", "1a", 0.2725, 0.7152, 0.9689], ["Hf", "1a", 0.3003, 0.0375, 0.7523], ["Hf", "1a", 0.4831, 0.7432, 0.7117], ["Hf", "1a", 0.5101, 0.001, 0.4894], ["Hf", "1a", 0.5303, 0.5073, 0.0077], ["Hf", "1a", 0.5488, 0.2533, 0.2856], ["Hf", "1a", 0.7275, 0.9585, 0.2493], ["Hf", "1a", 0.7551, 0.7825, 0.5299], ["Hf", "1a", 0.7696, 0.2968, 0.0369], ["Hf", "1a", 0.7929, 0.5306, 0.7409], ["Hf", "1a", 0.9803, 0.7546, 0.2206], ["O", "1a", 0.0552, 0.9895, 0.766], ["O", "1a", 0.0639, 0.7807, 0.0134], ["O", "1a", 0.2375, 0.7772, 0.7392], ["O", "1a", 0.2675, 0.2704, 0.7287], ["O", "1a", 0.2849, 0.238, 0.2262], ["O", "1a", 0.2885, 0.5127, 0.0482], ["O", "1a", 0.5558, 0.0291, 0.7769], ["O", "1a", 0.7884, 0.2304, 0.2672], ["N", "1a", 0.0089, 0.4627, 0.7349], ["N", "1a", 0.024, 0.5448, 0.2754], ["N", "1a", 0.2409, 0.9575, 0.475], ["N", "1a", 0.2532, 0.4657, 0.5156], ["N", "1a", 0.4645, 0.9669, 0.2257], ["N", "1a", 0.4765, 0.727, 0.45], ["N", "1a", 0.5003, 0.2602, 0.0321], ["N", "1a", 0.5177, 0.7343, 0.9622], ["N", "1a", 0.5436, 0.2743, 0.5446], ["N", "1a", 0.7433, 0.4907, 0.9544], ["N", "1a", 0.7447, 0.7663, 0.7746], ["N", "1a", 0.7518, 0.7271, 0.2706], ["N", "1a", 0.7752, 0.5336, 0.4843], ["N", "1a", 0.7886, 0.047, 0.5361], ["N", "1a", 0.9653, 0.2254, 0.984], ["N", "1a", 0.9786, 0.0157, 0.2351]], "relaxed_in": "r²SCAN", "starting_structure": "a calculated one from the Materials Project"}, "values": {"host_band_gap_eV": 3.54, "stable_charges": [1, -1], "transition_levels": [{"charges": "+1/-1", "above_valence_band_eV": 2.59, "below_conduction_band_eV": 0.95}]}, "ground_state": {"method": "r²SCAN", "program": "our DFT code", "energy_above_hull_meV_per_atom": 6, "magnetic_order": "none"}, "notes_on_the_results": {"notes": ["As the Fermi level rises through the gap, the defect's charge goes from +1 to −1. (+1/−1) lies 2.59 eV above the valence-band top and 0.95 eV below the conduction-band bottom. It takes more than one electron at once (negative U), and there the charge 0 lies 0.93 eV higher by a hydrogen-like estimate.", "Counting from the valence-band top, the study from r²SCAN's energies, in HSE06's gap of 3.2 eV, has (+1/−1) at 2.24 eV. That puts (+1/−1) 0.92 eV below HSE06's conduction-band bottom.", "At a charge of +1, it has 1 N at 1.04 Å. At a charge of −1, it has 4 Hf at 2.11 to 2.31 Å, 5 N at 2.36 to 2.45 Å and 1 O at 2.41 Å.", "The remaining notes are on the crystal's structure and ground state.", "The crystal lies 6 meV per atom above another structure of this formula, one from the Materials Project in space group P1 too but with its atoms arranged differently."]}, "run_times": {"this_property": ["Our DFT code, r²SCAN DFPT permittivity and Born charges with their ground state (40 atoms, 3×3×3 k-mesh, further k-points of its own for the field's response): 2.6 min on 16 vCPUs (Intel Xeon).", "Our DFT code, RPA@r²SCAN dielectric matrix at one q-point with its ground state (40 atoms, 1 k-point, 2,118 empty bands, 100 eV screening cutoff): 86 s on 16 vCPUs (Intel Xeon).", "Our DFT code, DD-RSH-CAM single point (40 atoms, 3×3×3 k-mesh): 14 min on 32 vCPUs (Intel Xeon).", "Our DFT code, DD-RSH-CAM's screened stand-in single point with band energies (40 atoms, 3×3×3 k-mesh, bands at 3 k-points): 17 min on 32 vCPUs (Intel Xeon).", "Our DFT code, r²SCAN single point (40 atoms, 3×3×3 k-mesh): 17 s on 16 vCPUs (AMD EPYC).", "Our DFT code, HSE06 single point with band energies (40 atoms, 3×3×3 k-mesh, bands at 3 k-points): 11 min on 32 vCPUs (Intel Xeon).", "Our DFT code, r²SCAN single point with band energies (40 atoms, 48 k-points, bands at 4 k-points): 1.7 min on 16 vCPUs (Intel Xeon).", "Our DFT code, r²SCAN DFPT Γ-point phonons, permittivity and Born charges with their ground state (40 atoms, 3×3×3 k-mesh, further k-points of its own for the field's response): 9.5 min on 16 vCPUs (AMD EPYC).", "pydefect, finite-size charge corrections, 16 runs: 2 to 4 s each on 4 vCPUs, summing to 43 s.", "Its runs, timed or not, include those on the perfect crystal, and the semilocal search for the defect's structures."]}}